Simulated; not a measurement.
{"material": "amorphous SiO₂/largely crystalline HfO₂ with an oxide layer of 50% Be and 50% Cs", "family": "dipole layers between amorphous silica and largely crystalline hafnia", "design": {"dopant": "Cs", "codopant": "Be", "share": 50}, "added_cations_1e14_per_cm2": {"Be": 3.63, "Cs": 3.63}, "method": "Learned potentials made this structure. NEP89 quenched the two films, and PET-MAD relaxed them, and then, with every mass set to 25 u, melted the middle of the stack at 5000 K, held it at 3200 K for 4.5 ps, cooled it to 1400 K in 9 ps and then to 100 K, and relaxed it. r²SCAN at 500 eV (PAW, Γ point, dipole correction) then relaxed it for up to 12 steps, towards 0.12 eV/Å. Atoms tagged 0 stayed where the potentials put them, and those tagged 2 moved as one body. The undoped stacks' and crystalline oxides' values were calculated beforehand in the DFT code, with the same PAW files. A threshold shift is the vacuum step of a blank, which is the same stack with a layer of HfO₂, less this stack's.", "check_against_measurements": "This method missed its check: for six elements, differences between mean shifts were 0.32 V off, where 0.25 was allowed and predicting no change gives 0.44. That supports a large change's direction, and not its size. The other quantities are unchecked. No measured shift was compared for Be. No measured shift was compared for Cs.", "limits": "There is no silicon channel, gate metal or fixed charge, and the layer was put at the interface by hand. The potentials have no explicit long-range electrostatics. PET-MAD's energies favour large dipoles more than r²SCAN's do, so it probably exaggerates differences between layers. The slab's free faces can set its gap. The melt's height is fixed by an assumed volume for each oxide, which the added thickness mostly repeats.", "note": "This is one small glass. Its step scatters from glass to glass by 0.6 to 1.2 V, depending on the layer, so only the mean of many is a prediction. A state's shares are as the DFT code divides it among the atoms, and another division would give other shares.", "zero_of_the_shifts": "The blank only adds HfO₂ to HfO₂, which should shift nothing, yet its vacuum step lies 0.26 ± 0.05 V from that of the stack with no layer, for an unknown cause. So the zero of these shifts is unsure by about that much, and those from the blank were mostly more negative than the measured ones.", "threshold_shift_of_all_cells_V": {"mean": -1.373, "standard_error": 0.101, "cells": 124, "mean_from_the_stack_with_no_layer": -1.105}, "r2SCAN": {"vacuum_step_hafnia_less_silica_eV": 0.12, "slab_gap_eV": 3.962, "highest_filled_state_shares": {"Si": 0.0, "O": 0.93, "Hf": 0.03, "Cs": 0.02, "Be": 0.02}, "lowest_empty_state_shares": {"Si": 0.29, "O": 0.67, "Hf": 0.01, "Cs": 0.03, "Be": 0.0}, "threshold_shift_V": -1.648, "largest_force_left_eV_per_angstrom": 0.108, "dopants": {"Be": {"effective_coordination_number": 3.18, "oxygen_bond_angstrom": 1.57, "share_of_its_oxygens_on_Si": 0.33, "share_of_its_oxygens_on_Hf": 0.56}, "Cs": {"effective_coordination_number": 4.86, "oxygen_bond_angstrom": 3.086, "share_of_its_oxygens_on_Si": 0.5, "share_of_its_oxygens_on_Hf": 0.44}}, "Si_O_Si_bridges": 46, "oxygens_on_one_Si": 4, "O_O_bonds": 0}, "structure_from_the_learned_potentials": {"cell_angstrom": [10.5, 10.5, 29.0], "elements": "Si O O O O O O O O O Si O Si O O Si Si Si O O O O Si O O O O O Si O O Si O O O Si Si O O O O O O O O Si O Si O O Si Si Si O Si Si Si Si O O Si O O Si O O O Si O O Si O O O Hf Hf Hf O O Hf Hf O O O O Hf O O O Hf O O Hf O O O Hf O O Hf Hf Hf O Hf O O O O Hf O Hf O O O Hf Hf O O O O Hf O Hf O Hf O O O O Hf O O O O O O O Hf O O O O Hf Hf O Cs O Be Cs O Be Cs Cs O Be O Be O", "tags": "10111111100010110000100100100100111111000100100010111111100011001100011121121111111122221112121212122121122122222111212221212212122211211121122211111111111111", "positions_angstrom": [[6.833, 4.413, 11.628], [1.604, 3.578, 8.567], [8.982, 1.734, 9.395], [1.672, 3.454, 11.041], [8.055, 5.516, 11.882], [7.947, 9.916, 10.033], [6.357, 10.133, 12.462], [6.163, 4.715, 10.134], [5.372, 9.124, 10.359], [5.848, 6.997, 8.93], [1.526, 3.075, 7.034], [8.261, 9.441, 5.303], [9.095, 2.764, 10.609], [1.726, 1.472, 6.969], [9.916, 7.374, 11.878], [0.692, 8.327, 11.605], [8.939, 3.014, 5.949], [4.393, 4.19, 6.976], [9.164, 0.213, 7.426], [5.529, 4.785, 5.918], [3.297, 7.798, 9.148], [5.599, 0.946, 6.132], [9.341, 0.075, 5.808], [0.966, 9.428, 12.743], [7.541, 5.536, 7.487], [2.897, 3.779, 6.37], [2.892, 10.05, 10.072], [0.413, 10.182, 5.546], [8.28, 0.438, 8.746], [2.072, 7.459, 11.565], [4.138, 5.215, 8.209], [7.196, 8.347, 5.935], [9.869, 4.096, 10.007], [7.383, 7.991, 11.677], [1.021, 1.056, 9.828], [1.125, 1.92, 11.228], [1.429, 10.038, 9.368], [5.886, 4.333, 12.854], [1.435, 9.415, 7.786], [3.192, 10.084, 5.898], [8.231, 4.339, 5.246], [10.081, 2.094, 11.729], [5.116, 2.912, 7.672], [6.744, 0.899, 8.461], [8.483, 6.831, 9.61], [7.1, 5.345, 5.928], [7.702, 2.66, 6.973], [7.386, 6.855, 8.431], [3.96, 5.916, 10.671], [7.171, 6.848, 5.247], [0.974, 4.3, 9.834], [5.05, 5.668, 9.482], [2.21, 10.429, 13.196], [7.698, 3.044, 11.331], [4.099, 9.217, 9.412], [8.492, 6.906, 11.229], [6.789, 9.376, 11.085], [1.708, 10.411, 6.53], [7.702, 8.119, 7.465], [9.097, 1.572, 5.157], [5.113, 9.948, 13.558], [5.09, 8.623, 14.505], [4.488, 10.1, 8.127], [6.295, 1.896, 7.27], [0.456, 8.995, 10.142], [2.025, 1.322, 12.391], [5.653, 8.899, 5.953], [4.717, 10.113, 6.518], [10.487, 3.394, 6.46], [3.661, 9.852, 12.776], [2.649, 6.76, 10.224], [1.411, 5.851, 9.725], [4.736, 5.986, 23.842], [8.983, 5.947, 19.882], [5.208, 5.994, 18.666], [6.175, 9.489, 22.316], [10.382, 2.464, 18.627], [4.008, 4.413, 18.161], [4.079, 7.612, 18.185], [7.776, 0.736, 19.687], [2.638, 7.736, 19.701], [3.755, 5.991, 20.094], [6.456, 2.546, 20.15], [6.474, 5.982, 20.215], [2.294, 5.988, 23.791], [0.924, 2.488, 22.31], [9.987, 9.488, 23.842], [5.06, 0.739, 22.024], [1.243, 5.969, 20.048], [5.264, 2.689, 18.344], [8.971, 2.478, 20.044], [10.309, 7.738, 22.028], [5.309, 9.334, 18.412], [5.061, 7.737, 22.029], [5.187, 0.764, 14.459], [10.31, 4.239, 22.026], [10.431, 9.513, 18.345], [2.294, 2.488, 23.784], [4.477, 9.935, 16.659], [8.841, 4.236, 23.419], [6.178, 2.488, 22.321], [7.888, 4.244, 19.698], [9.987, 5.987, 23.842], [7.957, 7.727, 19.695], [3.717, 9.648, 19.634], [5.06, 4.237, 22.028], [2.336, 0.736, 21.829], [9.205, 0.819, 18.096], [0.926, 5.989, 22.316], [2.294, 9.492, 23.789], [3.588, 4.236, 23.417], [7.545, 2.491, 23.798], [7.588, 4.233, 21.835], [2.542, 8.29, 15.682], [2.595, 4.248, 19.677], [10.499, 5.903, 18.281], [7.588, 0.743, 21.835], [1.188, 2.479, 20.23], [7.587, 7.738, 21.834], [4.735, 9.487, 23.84], [3.588, 0.736, 23.414], [9.334, 7.724, 18.156], [6.175, 5.987, 22.318], [6.528, 4.34, 18.155], [3.589, 7.736, 23.418], [7.545, 9.491, 23.789], [6.453, 9.446, 20.177], [2.338, 4.239, 21.83], [1.179, 9.489, 20.149], [8.84, 7.737, 23.418], [9.989, 2.486, 23.839], [10.309, 0.737, 22.024], [8.947, 9.527, 19.86], [1.262, 4.065, 18.202], [4.736, 2.485, 23.843], [3.677, 2.325, 19.571], [1.256, 0.828, 18.176], [2.445, 0.723, 19.764], [7.545, 5.989, 23.791], [6.275, 0.729, 18.292], [9.276, 4.135, 18.081], [2.338, 7.737, 21.834], [0.925, 9.488, 22.314], [8.841, 0.737, 23.419], [0.527, 6.286, 16.414], [8.449, 7.726, 15.206], [0.319, 9.183, 16.356], [3.99, 8.829, 15.656], [3.879, 6.115, 13.674], [2.018, 0.23, 14.749], [4.76, 0.792, 15.92], [2.2, 3.179, 15.503], [7.367, 2.629, 14.69], [1.382, 7.821, 18.194], [1.593, 9.541, 15.606], [4.692, 2.143, 16.58], [1.283, 7.659, 16.549], [6.573, 7.686, 18.165]]}, "structure_after_r2SCAN": {"cell_angstrom": [10.5, 10.5, 29.0], "elements": "Si O O O O O O O O O Si O Si O O Si Si Si O O O O Si O O O O O Si O O Si O O O Si Si O O O O O O O O Si O Si O O Si Si Si O Si Si Si Si O O Si O O Si O O O Si O O Si O O O Hf Hf Hf O O Hf Hf O O O O Hf O O O Hf O O Hf O O O Hf O O Hf Hf Hf O Hf O O O O Hf O Hf O O O Hf Hf O O O O Hf O Hf O Hf O O O O Hf O O O O O O O Hf O O O O Hf Hf O Cs O Be Cs O Be Cs Cs O Be O Be O", "tags": "10111111100010110000100100100100111111000100100010111111100011001100011121121111111122221112121212122121122122222111212221212212122211211121122211111111111111", "positions_angstrom": [[6.851, 4.411, 11.626], [1.604, 3.578, 8.567], [8.989, 1.735, 9.387], [1.72, 3.409, 11.05], [8.058, 5.53, 11.873], [7.986, 9.888, 9.985], [6.447, 10.287, 12.361], [6.184, 4.707, 10.126], [5.403, 9.128, 10.345], [5.848, 6.997, 8.93], [1.526, 3.075, 7.034], [8.261, 9.441, 5.303], [9.133, 2.75, 10.611], [1.726, 1.472, 6.969], [9.93, 7.39, 11.888], [0.733, 8.324, 11.645], [8.939, 3.014, 5.949], [4.393, 4.19, 6.976], [9.164, 0.213, 7.426], [5.529, 4.785, 5.918], [3.302, 7.799, 9.16], [5.599, 0.946, 6.132], [9.341, 0.075, 5.808], [1.084, 9.372, 12.816], [7.541, 5.536, 7.487], [2.897, 3.779, 6.37], [2.915, 10.049, 10.085], [0.413, 10.182, 5.546], [8.28, 0.438, 8.746], [2.097, 7.435, 11.579], [4.138, 5.215, 8.209], [7.196, 8.347, 5.935], [9.912, 4.085, 10.037], [7.388, 8.02, 11.663], [1.047, 1.051, 9.83], [1.17, 1.879, 11.257], [1.451, 10.032, 9.38], [5.919, 4.282, 12.861], [1.435, 9.415, 7.786], [3.192, 10.084, 5.898], [8.231, 4.339, 5.246], [10.113, 2.06, 11.728], [5.116, 2.912, 7.672], [6.744, 0.899, 8.461], [8.484, 6.838, 9.612], [7.1, 5.345, 5.928], [7.702, 2.66, 6.973], [7.386, 6.855, 8.431], [3.988, 5.912, 10.677], [7.171, 6.848, 5.247], [1.015, 4.276, 9.864], [5.064, 5.657, 9.484], [2.34, 10.384, 13.255], [7.738, 3.055, 11.318], [4.117, 9.216, 9.422], [8.495, 6.93, 11.24], [6.825, 9.407, 11.057], [1.708, 10.411, 6.53], [7.702, 8.119, 7.465], [9.097, 1.572, 5.157], [5.312, 9.983, 13.55], [5.528, 8.624, 14.393], [4.488, 10.1, 8.127], [6.295, 1.896, 7.27], [0.495, 9.002, 10.186], [2.058, 1.247, 12.411], [5.653, 8.899, 5.953], [4.717, 10.113, 6.518], [10.487, 3.394, 6.46], [3.819, 9.86, 12.832], [2.676, 6.751, 10.239], [1.449, 5.825, 9.749], [5.784, 5.818, 24.09], [10.023, 5.768, 20.146], [6.224, 5.821, 18.91], [7.222, 9.321, 22.564], [11.403, 2.304, 18.879], [5.042, 4.232, 18.386], [5.084, 7.435, 18.411], [8.789, 0.57, 19.943], [3.657, 7.575, 19.931], [4.788, 5.817, 20.329], [7.488, 2.375, 20.378], [7.509, 5.822, 20.452], [3.342, 5.82, 24.039], [1.972, 2.32, 22.558], [11.034, 9.32, 24.09], [6.108, 0.571, 22.272], [2.287, 5.818, 20.272], [6.321, 2.513, 18.571], [10.008, 2.32, 20.301], [11.357, 7.57, 22.276], [6.326, 9.159, 18.615], [6.109, 7.569, 22.277], [5.394, 0.73, 14.557], [11.358, 4.071, 22.274], [11.413, 9.359, 18.667], [3.342, 2.32, 24.032], [5.549, 9.731, 16.782], [9.888, 4.068, 23.667], [7.225, 2.32, 22.568], [8.923, 4.08, 19.948], [11.034, 5.819, 24.09], [8.953, 7.548, 19.958], [4.736, 9.498, 19.813], [6.108, 4.068, 22.276], [3.384, 0.567, 22.076], [10.213, 0.653, 18.392], [1.973, 5.821, 22.564], [3.342, 9.323, 24.037], [4.636, 4.067, 23.664], [8.593, 2.322, 24.046], [8.636, 4.065, 22.083], [3.317, 8.353, 15.9], [3.632, 4.072, 19.907], [11.519, 5.74, 18.542], [8.636, 0.575, 22.083], [2.23, 2.321, 20.465], [8.635, 7.569, 22.082], [5.783, 9.319, 24.088], [4.636, 0.568, 23.662], [10.339, 7.548, 18.467], [7.222, 5.818, 22.566], [7.562, 4.175, 18.397], [4.637, 7.568, 23.666], [8.593, 9.323, 24.037], [7.461, 9.249, 20.401], [3.386, 4.071, 22.078], [2.217, 9.329, 20.412], [9.887, 7.569, 23.666], [11.036, 2.318, 24.087], [11.357, 0.569, 22.272], [9.958, 9.359, 20.156], [2.295, 3.908, 18.437], [5.783, 2.317, 24.09], [4.711, 2.139, 19.759], [2.276, 0.654, 18.418], [3.47, 0.559, 20.012], [8.593, 5.821, 24.039], [7.286, 0.54, 18.545], [10.306, 3.978, 18.336], [3.385, 7.569, 22.082], [1.973, 9.32, 22.562], [9.888, 0.569, 23.667], [1.482, 6.184, 16.652], [9.352, 7.486, 15.646], [1.1, 9.021, 16.662], [4.786, 8.782, 15.78], [3.961, 6.221, 13.77], [2.234, 0.162, 14.813], [5.626, 0.629, 16.086], [3.296, 2.975, 15.715], [7.77, 2.508, 14.429], [2.385, 7.706, 18.436], [2.245, 9.494, 15.797], [5.844, 1.958, 16.764], [2.156, 7.607, 16.819], [7.59, 7.511, 18.383]]}, "run_times": ["melt and quench of 2 cells with the learned potential PET-MAD, 64 runs (158 atoms): 2,095 to 4,221 s each on 4 vCPUs (AMD EPYC, Intel Xeon).", "r²SCAN relaxation, 125 runs (158 atoms): 93 to 1,151 s each on 16 vCPUs (AMD EPYC, Intel Xeon).", "HSE06 single point, 4 runs (158 atoms): 336 to 896 s each on 16 vCPUs (AMD EPYC, Intel Xeon)."]}